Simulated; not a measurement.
{"material": "HfO2 with Ge on 25% of the cation sites, stress-free", "wanted": "its permittivity, stiffness and piezoelectric constants", "series": ["HfO2 with 8 X on cation sites, in a cell of 32 formula units, stress-free: the element X changes", "HfO2 with n Ge on cation sites, in a cell of 32 formula units, stress-free: the number n changes", "Fluorite oxides with 8 Ge on cation sites, in a cell of 32 formula units, stress-free: the host changes"], "method": "Plane-wave PAW DFT in our DFT code, at 0 K, in a neutral periodic cell of 32 formula units, Hf24Ge8O64, with a smooth cutoff centred at 570 eV (510 in HSE06). Structures were searched with the learned potential PET-MAD, and relaxed on the forces of r²SCAN+rVV10. The cations are in one fixed quasi-random arrangement. The search for the tetragonal phase leans against forms in which Hf and Zr lose their eighth bond, so such a form can lie lower. The cell's edges are relaxed and its angles held, but for the monoclinic one. Values in r²SCAN, PBEsol, LDA and HSE06 are each relaxed again in that functional, on its own lattice. Gaps are between the last filled and the first empty level on four k-points that include Γ, after a search for lower electronic states. Optical permittivities and Born charges are by perturbation theory, on k-points that our DFT code refines. The ions' harmonic response, the stiffness and the Berry phases are by finite differences on the k-point (¼, ¼, ¼), and in HSE06 on those four points.", "definitions": "Permittivities are relative and at fixed strain, stiffnesses are at fixed field, and piezoelectric constants are the proper ones. All are those of one domain, with no part from moving walls, hopping defects or a change of phase. Axes 1, 2 and 3 are x, y and z, which lie along or near each cell's a, b and c. In the polar phase a is the long axis, and c points along the polarisation as counted from the fluorite structure. The tetragonal phase has a cell like the fluorite's, and its fourfold axis is that of its largest shift, which is usually a. d33f is along c, with the plane across it clamped. A mean is a third of the trace. The effective polar frequency is that at which one vibration with all the Born charges' strength would give the ions' part of the permittivity. The shifts are means along axis 3, for a field or a strain along it, and linearity is tested only there. Coordinations are Hoppe's effective ones.", "known_errors": ["Mean errors of r²SCAN+rVV10 against measurements at room temperature, with marks that were set beforehand: monoclinic and polar fluorites' static permittivity, 17% on 4 values (mark 25%); bulk yttria-stabilised zirconia's static permittivity, 21% on 4 values (mark 20%) and 44% on 1 change with doping, which misses; doped tetragonal and cubic films' static permittivity, 41% on 6 values (mark 25%), which misses; yttria-stabilised zirconia's optical permittivity, 9% on 1 value (mark 10%).", "For HfO2 and its alloys alone, the sizes were off by these amounts: static permittivity −31 to +145% (8 values).", "For ZrO2 and its alloys alone, the sizes were off by these amounts: static permittivity −11 to +27% (6 values); optical permittivity +9% (1 value).", "Laboratories differ by up to about half on these permittivities. Stiffnesses, piezoelectric constants, strained films and uncompensated vacancies weren't checked against measurements.", "Against denser k-meshes, in one or two doped cells, the semilocal permittivities, stiffnesses and e33 moved by 0.2% at most, and the shears' e by under 2%, but the one k-point splits tetragonal HfO2's two equal principal values by up to 6%.", "In 16 polar cells VASP, along our DFT code's patterns of shifts, differed on average by 2.9% in the ions' part of ε33, 3.7% in e33 and 0.6% in C33.", "In 3 doped hafnias, the standard deviation between two or three quasi-random arrangements was 0 to 2% in the monoclinic phase's mean static permittivity, 1 to 5% in the polar one's, 18 to 39% in the tetragonal one's and 7 to 43% in e33.", "In 5 doped zirconias, the standard deviation between two or three quasi-random arrangements was 0 to 1% in the monoclinic phase's mean static permittivity, 1 to 10% in the polar one's, 2 to 7% in the tetragonal one's and 3 to 32% in e33."], "doubts": ["Some of these results are doubtful; see the notes after them."], "phases": {"polar orthorhombic (Pca2₁)": {"not_found": "It relaxed to a structure nearer to the tetragonal phase. It ended 0.37 Å rms from the pure tetragonal phase, with 2 atoms over 0.7 Å from its sites, and 35% of the way to the Pbcn phase."}, "tetragonal (P4₂/nmc)": {"mean_static_permittivity": {"r²SCAN+rVV10": 27.8, "r²SCAN": 26.6, "PBEsol": 31.3, "LDA": 38.3, "HSE06": 24.9}, "static_permittivity's_principal_values": {"r²SCAN+rVV10": [16.7, 28.6, 38.1], "r²SCAN": [16.6, 28.1, 35.2], "PBEsol": [18.0, 30.5, 45.4], "LDA": [19.5, 30.9, 64.4], "HSE06": [16.3, 25.8, 32.5]}, "mean_optical_permittivity": {"r²SCAN+rVV10": 4.57, "r²SCAN": 4.54, "PBEsol": 4.99, "LDA": 5.01, "HSE06": 4.27}, "gap_eV": {"r²SCAN+rVV10": 4.32, "r²SCAN": 4.3, "PBEsol": 3.55, "LDA": 3.68, "HSE06": 5.48}, "lattice_constants_A": {"r²SCAN+rVV10": [5.271, 4.938, 4.999], "r²SCAN": [5.3, 4.948, 5.012], "PBEsol": [5.265, 4.945, 5.004], "LDA": [5.195, 4.904, 4.96], "HSE06": [5.304, 4.947, 5.015]}, "share_of_Hf_and_Zr_with_eight_bonds_of_those_that_vacancies_allow": {"r²SCAN+rVV10": 0.38, "r²SCAN": 0.29, "PBEsol": 0.42, "LDA": 0.46, "HSE06": 0.33}, "no_value": {"r²SCAN+rVV10": "It's unstable against some strain, so nothing that rests on its stiffness is given."}, "what_explains_them_in_r²SCAN+rVV10": {"volume_per_cation_site_A3": 32.53, "density_g_per_cm3": 9.395, "by_element": {"Ge": {"coordination": 4.8, "bond_A": 1.853, "bader_charge_e": 2.52, "mean_born_charge_e": 4.17, "shift_against_O_pm_per_MV_per_cm": 0.7}, "Hf": {"coordination": 6.2, "bond_A": 2.105, "bader_charge_e": 2.73, "mean_born_charge_e": 5.16, "shift_against_O_pm_per_MV_per_cm": 1.69}, "O": {"coordination": 2.7, "bond_A": 2.014, "bader_charge_e": -1.34, "mean_born_charge_e": -2.45}}, "largest_shear_stress_that_the_held_shape_leaves_GPa": 1.7, "anions'_mean_tetragonal_shift_along_a_b_c_A": [0.42, 0.04, 0.04], "effective_polar_frequency_per_cm": 254, "ions'_part_of_the_permittivity_33": {"linear": 33.3, "between fields of ±1 MV/cm": 33.6}}}, "monoclinic (P2₁/c)": {"mean_static_permittivity": {"r²SCAN+rVV10": 20.8, "r²SCAN": 21.6, "PBEsol": 22.5, "LDA": 20.2, "HSE06": 19.9}, "static_permittivity's_principal_values": {"r²SCAN+rVV10": [15.2, 19.8, 27.4], "r²SCAN": [15.4, 20.2, 29.0], "PBEsol": [15.9, 19.8, 31.7], "LDA": [15.3, 18.8, 26.4], "HSE06": [15.0, 19.7, 25.0]}, "mean_optical_permittivity": {"r²SCAN+rVV10": 4.52, "r²SCAN": 4.5, "PBEsol": 4.93, "LDA": 4.93, "HSE06": 4.22}, "Hill_bulk_and_shear_moduli_GPa": {"r²SCAN+rVV10": [208, 79]}, "gap_eV": {"r²SCAN+rVV10": 4.02, "r²SCAN": 4.0, "PBEsol": 3.19, "LDA": 3.29, "HSE06": 5.11}, "lattice_constants_A": {"r²SCAN+rVV10": [5.343, 5.011, 4.973], "r²SCAN": [5.364, 5.024, 4.986], "PBEsol": [5.335, 5.017, 4.998], "LDA": [5.278, 4.974, 4.961], "HSE06": [5.368, 5.024, 5.0]}, "what_explains_them_in_r²SCAN+rVV10": {"angles_deg": [90.0, 90.0, 96.4], "volume_per_cation_site_A3": 33.08, "density_g_per_cm3": 9.238, "by_element": {"Ge": {"coordination": 5.5, "bond_A": 1.908, "bader_charge_e": 2.53, "mean_born_charge_e": 4.37, "shift_against_O_pm_per_MV_per_cm": 0.69}, "Hf": {"coordination": 6.1, "bond_A": 2.094, "bader_charge_e": 2.72, "mean_born_charge_e": 5.12, "shift_against_O_pm_per_MV_per_cm": 0.7}, "O": {"coordination": 2.9, "bond_A": 2.035, "bader_charge_e": -1.34, "mean_born_charge_e": -2.47}}, "largest_shear_stress_that_the_held_shape_leaves_GPa": 1.6, "effective_polar_frequency_per_cm": 305, "ions'_part_of_the_permittivity_33": {"linear": 17.0, "between fields of ±1 MV/cm": 17.1}}}}, "changes": {"from": "HfO2, stress-free", "the tetragonal phase's mean static permittivity": {"r²SCAN+rVV10": -51.8, "r²SCAN": -95.5, "PBEsol": -54.1, "LDA": -17.9, "HSE06": -56.4, "methods_agree_on_the_sign": "yes"}, "the monoclinic phase's mean static permittivity": {"r²SCAN+rVV10": 3.5, "r²SCAN": 4.0, "PBEsol": 4.3, "LDA": 2.7, "HSE06": 2.9, "methods_agree_on_the_sign": "yes"}}, "r²SCAN+rVV10_structure_of_the_tetragonal_phase": {"cell_A": [[10.541, 0.0, 0.0], [0.0, 9.876, 0.0], [0.0, 0.0, 9.998]], "fractional_positions": {"Ge": "0.9881 0.9909 0.9930; 0.2155 0.5169 0.2534; 0.5272 0.2862 0.2741; 0.5263 0.5070 0.5033; 0.4651 0.7523 0.7369; 0.7333 0.4945 0.2161; 0.7344 0.5109 0.7403; 0.7746 0.7441 0.9931", "Hf": "0.9886 0.9941 0.4928; 0.9964 0.2359 0.2494; 0.0015 0.2279 0.7595; 0.0075 0.4827 0.0018; 0.0128 0.4925 0.5054; 0.9894 0.7508 0.2262; 0.9967 0.7494 0.7403; 0.2540 0.0229 0.2781; 0.2574 0.9978 0.7760; 0.2759 0.2713 0.0399; 0.2476 0.2564 0.5203; 0.2312 0.4907 0.7593; 0.2593 0.7678 0.0090; 0.2395 0.7530 0.4923; 0.5029 0.0106 0.0204; 0.5098 0.0145 0.5109; 0.5042 0.2606 0.7506; 0.4946 0.5269 0.9914; 0.4776 0.7567 0.2707; 0.7346 0.9922 0.2510; 0.7279 0.9740 0.7617; 0.7549 0.2459 0.9801; 0.7630 0.2578 0.5006; 0.7605 0.7335 0.4770", "O": "0.1634 0.1500 0.1535; 0.1020 0.1347 0.3934; 0.1613 0.1239 0.6507; 0.0840 0.0827 0.8812; 0.0938 0.3937 0.1599; 0.1828 0.4010 0.3953; 0.0962 0.3661 0.6390; 0.1575 0.3543 0.8982; 0.1529 0.6354 0.1201; 0.0775 0.6184 0.3554; 0.1606 0.6120 0.6114; 0.0635 0.5845 0.8378; 0.0806 0.8878 0.0985; 0.1402 0.8767 0.3543; 0.0916 0.8666 0.6034; 0.1575 0.8340 0.8509; 0.4254 0.1773 0.1662; 0.3533 0.1235 0.4194; 0.4131 0.0995 0.6690; 0.3378 0.1063 0.9285; 0.3327 0.4377 0.1424; 0.4380 0.3865 0.3938; 0.3454 0.3572 0.6598; 0.4175 0.3573 0.9069; 0.4243 0.6793 0.0973; 0.3174 0.6409 0.3359; 0.4181 0.6182 0.5947; 0.3231 0.6119 0.8831; 0.3363 0.9140 0.1322; 0.3894 0.8790 0.4026; 0.3314 0.8421 0.6521; 0.4120 0.8673 0.8820; 0.6677 0.1230 0.1130; 0.5993 0.1486 0.3725; 0.6603 0.1142 0.6196; 0.5963 0.1281 0.8767; 0.5898 0.3917 0.1345; 0.6841 0.3851 0.3536; 0.5903 0.3617 0.5970; 0.6609 0.3935 0.8567; 0.6732 0.6163 0.0816; 0.5847 0.6255 0.3744; 0.6703 0.5951 0.5971; 0.5566 0.6276 0.8258; 0.5728 0.9002 0.1733; 0.6476 0.8891 0.4092; 0.5780 0.8653 0.6594; 0.6633 0.8702 0.9263; 0.9139 0.1181 0.0946; 0.8497 0.1208 0.3569; 0.9137 0.1488 0.5988; 0.8370 0.1234 0.8437; 0.8433 0.3828 0.1309; 0.9243 0.3541 0.3982; 0.8389 0.3987 0.6451; 0.9116 0.3508 0.8951; 0.9165 0.6496 0.0606; 0.8242 0.6202 0.3108; 0.9154 0.6495 0.5774; 0.8130 0.6451 0.8289; 0.8241 0.8568 0.1322; 0.8933 0.8634 0.3705; 0.8408 0.8819 0.6255; 0.9034 0.8732 0.8858"}}, "notes_on_the_results": {"doubts": ["In every method the tetragonal cell has distorted with the cell's own period, and only 29 to 46% of the Hf and Zr that could have eight bonds keep them. That can halve its permittivity.", "In r²SCAN+rVV10 the tetragonal cell would deform if it were wholly free, so its permittivity is only that of a held cell. The other methods weren't tested for that.", "In every method the monoclinic cell lies 26 to 30% of the way from the pure phase to the polar phase, so its permittivity can be far from an undistorted one's."]}, "run_times": ["one phase's search with PET-MAD, and its r²SCAN+rVV10 relaxations in our DFT code, 6 runs (96 atoms): 160 to 497 s each on 8 vCPUs (AMD EPYC).", "r²SCAN+rVV10 relaxations and responses to fields and strains, for 2 phases, in our DFT code (96 atoms): 6,017 s on 16 vCPUs (Intel Xeon).", "the phases relaxed again in r²SCAN, in our DFT code, with steps from PET-MAD (96 atoms): 101 s on 8 vCPUs (AMD EPYC).", "r²SCAN relaxations and responses to fields and strains, for 2 phases, in our DFT code (96 atoms): 789 s on 16 vCPUs (AMD EPYC).", "the phases relaxed again in PBEsol, in our DFT code, with steps from PET-MAD (96 atoms): 70 s on 8 vCPUs (AMD EPYC).", "PBEsol relaxations and responses to fields and strains, for 2 phases, in our DFT code (96 atoms): 676 s on 16 vCPUs (AMD EPYC).", "the phases relaxed again in LDA, in our DFT code, with steps from PET-MAD (96 atoms): 141 s on 8 vCPUs (AMD EPYC).", "LDA relaxations and responses to fields and strains, for 2 phases, in our DFT code (96 atoms): 641 s on 16 vCPUs (AMD EPYC).", "HSE06 relaxations and responses to fields and strains, for 2 phases, in our DFT code (96 atoms): 232 s on one H200."]}